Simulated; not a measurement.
{"formula": "SrCa2MnBr8", "space_group": "P2/m", "property": "refractive index and optical absorption", "method": {"name": "r²SCAN+U+rVV10 by independent particles, moved to HSE06's gap, without excitons, local fields, phonons or spin–orbit coupling", "program": "dft", "known_error": "We have no test on magnets, and in our tests on 54 other crystals with direct gaps over 1.2 eV, it missed the refractive index measured below the gap by 3% on average."}, "notes": ["In a magnet one shift for all transitions is crude, and those within an ion's own shell, which colour many such crystals, are missing.", "The onsets share the error of HSE06's gap. We have no test on such salts of divalent manganese, and in our tests on ten ionic halides without moments, to which it gave 4 to 6 eV, HSE06 was 1.1 to 2.6 eV narrower than the measured band gap.", "The remaining notes are on the crystal's structure and ground state.", "In our tests on five chlorides and bromides, the gap in r²SCAN with a U was up to 1.5 eV too narrow.", "r²SCAN+U+rVV10 can choose the wrong magnetic order, or give one to a crystal that really has none."], "caution": "The crystal's structure or ground state is in some doubt; see the notes after the results.", "values": {"refractive_index_at_long_wavelengths": 1.8, "electronic_permittivity": 3.25, "refractive_index_at_589_nm": 1.84, "refractive_index_at_589_nm_by_polarisation": {"at 24° from a": 1.83, "at 23° from c": 1.83, "along b": 1.85}, "birefringence_at_long_wavelengths": 0.02, "birefringence_at_589_nm": 0.021, "abbe_number": 33, "onset_of_direct_absorption_at_1_per_μm_eV": 5.39, "onset_above_band_gap_eV": 0.24, "onset_of_direct_absorption_at_10_per_μm_eV": 5.71, "direct_absorption_at_589_nm_per_μm": 0, "efficiency_of_an_ideal_solar_cell_0.5_μm_thick_by_direct_absorption_percent": 0.0}, "structure": {"cell": {"a": 6.477, "b": 8.588, "c": 6.841, "beta": 90.38}, "sites": [["Sr", "1a", 0, 0, 0], ["Ca", "2l", 0.5, 0.2606, 0.5], ["Mn", "1b", 0, 0.5, 0], ["Br", "2m", 0.2634, 0, 0.6417], ["Br", "2n", 0.2446, 0.5, 0.6691], ["Br", "4o", 0.2411, 0.276, 0.1537]], "relaxed_in": "r²SCAN+U+rVV10 (U = 1.7 eV on Mn)", "starting_structure": "a calculated one from the Alexandria database"}, "ground_state": {"method": "r²SCAN+U+rVV10", "program": "dft", "energy_above_hull_meV_per_atom": 39, "magnetic_order": "antiferromagnetic", "kind_of_order_is_decided_in_this_method": false}, "notes_on_the_results": {"notes": ["Every transition is moved up by 0.74 eV, which makes the least direct gap 5.22 eV, as in HSE06. The band gap in HSE06 is 5.15 eV, and without phonons nothing is absorbed between the two.", "The transition across r²SCAN+U+rVV10's least direct gap is forbidden or nearly so: its Kane energy 2|p|²/m is under 0.01 eV. The first transition at that point whose mean Kane energy is 1 eV or more lies 0.92 eV higher.", "The polarisations' onsets lie close together: their spread, from where one reaches 1 per μm to where all do, is 0.06 eV.", "Up to 12 eV, the mean ε₂, smoothed by 0.1 eV, has peaks of 5.0 at 8.0 eV and 4.9 at 9.0 eV.", "The remaining notes are on the crystal's structure and ground state.", "The magnetic order is undecided, since the lowest states are too close to rank with confidence.", "The gap depends on the order: in r²SCAN+U+rVV10 and on the same k-points, another state, with a net moment of 5.0 μB per formula unit, has a gap that is 0.19 eV narrower."]}, "run_times": {"this_property": ["HSE06 single point with band energies (24 atoms, 8 k-points, bands at 4 k-points, spin-polarised): 53 s on 32 vCPUs (Intel Xeon).", "r²SCAN+U+rVV10 single point with independent-particle optics (24 atoms, 54 k-points, 273 bands, k·p interpolation between the k-points, spin-polarised): 3.0 min on 16 vCPUs (Intel Xeon).", "r²SCAN+U+rVV10 single point with independent-particle optics (24 atoms, 54 k-points, 1 k-point for the optics, 103 empty bands, spin-polarised): 87 s on 16 vCPUs (AMD EPYC).", "Together these used 99 vCPU-minutes."]}}